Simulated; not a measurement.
{"step": "Si–H → bare Si + H on a nearby anion", "site": "a dangling bond on Si, backed by two Si and one O", "place": "0.4 Å into the Si from interface 1, the upper (001) face of Si under HfO₂", "stack": "HfO₂ on Si(001)", "series": ["the step X–H → bare X + H on a nearby anion (X is the site's own atom), at the dangling bonds in a stack of HfO₂ on Si(001)"], "model": "The clean cell has 237 atoms and is 10.9 × 10.9 Å in the plane. It repeats 17 Å of Si and 14 Å of amorphous HfO₂, with no vacuum. The cell is a periodic stack of 17 Å of Si(001), at its own r²SCAN lattice in the plane, and 14 Å of amorphous HfO₂, of about 10.0 g/cm³. The channel's two faces have 24 Si–O and 4 Si–H bonds, and 2 Si–Si between their own atoms. The film has just enough oxygen to close every shell. The learned potentials NEP89 and PET-MAD melted the film and cooled it over about 160 ps, with restraints that kept the faces' chosen bonds, the layers and a small dipole, and kept it from crystallising. It was chosen from several such quenches for a clean gap and a weak field in the channel, in r²SCAN. r²SCAN made and undid 24 defects in it, to let it settle, and relaxed its atoms and its period. A real interface has many local structures, and this is only one model.", "method": "Plane-wave PAW DFT in our DFT code, with waves that fade out about a cutoff of 510 eV and end at 561, the one k-point (¼, ¼, ¼) and 0.01 eV of Gaussian smearing. A model of springs sketched routes for this step, with its possible partners and the sides from which they meet. A learned potential followed those, and proposed 4 routes. The meta-GGA r²SCAN took a single point at each one's top, and relaxed the ends of each, with all atoms free in a fixed lattice. It ran a climbing-image nudged elastic band of five inner images on 2 of them, and the one with about the lowest top is given, with a preference for the named bonds and for low ends. The screened hybrid HSE06 then relaxed that route's ends and band again. The values in the double range-separated hybrid HISS are single points on HSE06's structures. The values in the GGA RPBE are single points on r²SCAN's structures. The periodic images of each stage's fitted dipole are removed by this study's own model of layered dielectrics. Every functional's start, top and end were solved with a search for lower electronic states. This is one step at one site of one model, and another mechanism can be lower. The energies have no vibrations, tunnelling or temperature.", "known_errors": "Against 10 measured activation energies of H₂'s reaction with dangling bonds and of the H's loss, with zero-point terms, HSE06 was 0.35 eV off on average (16% of their size). That missed our marks, but beat predicting no change between like cases. The others' mean misses were: HISS 0.36 eV (17%), r²SCAN 0.39 eV (18%). At the Si and Ge of a channel, its barriers counted from H₂ in the gas were on average 0.33 eV too low (21%), and its energies to free an H atom 0.48 eV too high (18%). Some of the measured barriers count from H₂ dissolved in the oxide, which could move that first error by 0.1 eV (6%) either way. Those are all in Si, SiGe, SiC or SiO₂, and no other material's, passivant's or step's energy was checked. In 162 cases drawn at random, a wider search from another seed found a top over 0.1 eV lower in r²SCAN for 11, by up to 1.05 eV (65% of its barrier). In 124 cases, VASP's r²SCAN barrier on the same structures differed by 0.01 eV on average (0.9%).", "notes": ["In r²SCAN another route's end, with the products placed otherwise, lies 0.06 eV under this one's, so the barrier from there is that much higher."], "conventions": "The reaction energy is the end's less the start's. Each is this route's own local minimum, with the reactants or the products side by side, and their lowest form can lie well under it. Atoms keep their numbers in the clean stack, but for added ones and the site's own H, which follow those, and z runs across the layers. Each near atom is given in one periodic image, so a bond may cross the cell's edge. An IAO charge is an atom's charge in our DFT code's intrinsic atomic orbitals.", "bonds_in_HSE06": {"broken": ["Si102–H238"], "formed": ["O199–H238"]}, "barrier_eV": {"HSE06": 1.76, "HISS": 1.96, "r²SCAN": 1.73, "RPBE": 1.57}, "reverse_barrier_eV": {"HSE06": 0.18, "HISS": 0.24, "r²SCAN": 0.11, "RPBE": 0.07}, "reaction_energy_eV": {"HSE06": 1.57, "HISS": 1.73, "r²SCAN": 1.63, "RPBE": 1.49}, "agreement_of_the_functionals": {"spread_of_the_barrier": "0.39 eV, or 22% of HSE06's barrier", "all_give_the_reaction_energy_one_sign": true}, "paths": {"HSE06": {"distance_along_it_angstrom": [0.0, 0.44, 0.95, 1.37, 1.83, 2.2, 2.49], "uncorrected_energy_eV": [0.0, 0.02, 0.25, 0.88, 1.78, 1.65, 1.63], "lengths_angstrom": {"Si102–H238": [1.48, 1.48, 1.5, 1.58, 1.96, 2.29, 2.39], "O199–H238": [2.87, 2.74, 2.32, 1.83, 1.23, 1.02, 1.01]}}, "r²SCAN": {"distance_along_it_angstrom": [0.0, 0.43, 0.85, 1.28, 1.76, 1.99, 2.25], "uncorrected_energy_eV": [0.0, 0.03, 0.23, 0.86, 1.76, 1.7, 1.68], "lengths_angstrom": {"Si102–H238": [1.48, 1.48, 1.5, 1.59, 1.99, 2.21, 2.35], "O199–H238": [2.84, 2.69, 2.33, 1.83, 1.21, 1.06, 1.03]}}}, "hydrogen's_vibrations_in_r²SCAN": {"moving_atoms_with_all_others_held": ["H238"], "harmonic_modes_per_cm": {"start": [633, 760, 2172], "top": ["1057i", 1107, 1139], "end": [942, 1063, 2470]}, "zero_point_energy_to_add_eV": {"barrier": {"H": -0.082, "D": -0.058}, "reverse_barrier": {"H": -0.138, "D": -0.098}, "reaction_energy": {"H": 0.056, "D": 0.04}}}, "rates": {"about": "Estimates as (kT/h) exp(−barrier/kT), with any zero-point term above, and with no entropy or tunnelling. They are for atoms that already lie as at that end, so the supply of a reactant isn't in them. A barrier under 0.15 eV has none, nor has a path with no top between its ends, or an end that is held or that lies over a dip. The isotope ratio is from the harmonic partition functions of the modes above. An error of 0.1 eV is a factor of 18 at 125 °C, and of 6 at 400 °C.", "forward at 125 °C": {"log10_per_second": {"HSE06": -8.3, "HISS": -10.9, "r²SCAN": -7.9, "RPBE": -5.9}, "spread_in_decades": 5.0, "rate_over_that_with_D_for_every_moving_H": 2.3}, "forward at 400 °C": {"log10_per_second": {"HSE06": 0.6, "HISS": -0.9, "r²SCAN": 0.8, "RPBE": 2.0}, "spread_in_decades": 2.9, "rate_over_that_with_D_for_every_moving_H": 1.8}}, "electrons_in_HSE06": {"gap of Si, eV": 1.13, "start": {"iao_charges": {"H238": -0.11, "Si102": 0.67, "O199": -0.73}}, "top": {"iao_charges": {"H238": 0.21, "Si102": 0.32, "O199": -0.75}, "localised orbitals over the valence edge of Si": [{"eV": -0.4, "spin": "both", "filling": 1.0, "largest_shares": {"Si102": 0.12, "H238": 0.1, "Si93": 0.06, "O199": 0.05}}]}, "end": {"iao_charges": {"H238": 0.34, "Si102": 0.17, "O199": -0.73}, "localised orbitals over the valence edge of Si": [{"eV": 0.11, "spin": "both", "filling": 1.0, "largest_shares": {"Si102": 0.26, "Si93": 0.1, "H238": 0.09, "Si94": 0.04}}]}}, "ends_in_HSE06": {"start": [{"atom": "H238", "bonds_angstrom": {"Si102": 1.482}}, {"atom": "Si102", "bonds_angstrom": {"H238": 1.482, "O107": 1.666, "Si93": 2.357, "Si94": 2.358}, "bond_angles_degrees": [107.0, 107.5, 108.9, 109.9, 110.4, 113.1]}, {"atom": "O199", "bonds_angstrom": {"Hf185": 2.035, "Hf146": 2.057, "Hf163": 2.06}, "bond_angles_degrees": [107.6, 107.8, 144.4]}], "end": [{"atom": "H238", "bonds_angstrom": {"O199": 1.01}}, {"atom": "Si102", "bonds_angstrom": {"O107": 1.733, "Si93": 2.42, "Si94": 2.428}, "bond_angles_degrees": [95.0, 101.6, 106.4]}, {"atom": "O199", "bonds_angstrom": {"H238": 1.01, "Hf163": 2.178, "Hf146": 2.197, "Hf185": 2.246}, "bond_angles_degrees": [99.3, 101.9, 104.1, 104.2, 105.4, 138.1]}]}, "near_atoms_in_HSE06_angstrom": {"start": {"H238": [0.15, -0.27, -0.98], "O199": [0.29, 0.68, 1.73], "Si102": [-0.54, -0.81, -2.17], "O139": [-0.14, -2.21, 0.96], "O177": [-2.25, -0.08, 1.13], "O227": [2.35, -0.26, 0.86], "Hf163": [-1.39, 1.86, 1.53], "Hf146": [1.9, 1.76, 1.03], "Hf185": [0.99, -1.09, 2.45], "O107": [-1.59, -1.99, -1.63], "O195": [0.36, 3.05, 0.93], "Hf166": [-1.97, -2.2, 1.86], "O219": [-0.9, -1.17, 3.27], "O110": [2.64, 2.31, -0.72], "Si93": [-1.63, 0.92, -3.34], "O108": [2.37, -2.68, -0.91], "Si94": [1.02, -1.78, -3.64], "O201": [-1.32, 1.85, 3.58], "O209": [2.45, -0.27, 3.63], "O149": [3.01, 2.18, 2.62], "Si101": [-2.67, -3.11, -2.19], "O203": [0.92, 3.27, 3.5]}, "top, those over 0.1 Å from the start": {"H238": [0.0, 0.0, 0.0], "O199": [0.18, 0.48, 1.11], "Si102": [-0.5, -0.7, -1.76], "Hf163": [-1.46, 1.85, 1.44], "Hf146": [1.94, 1.74, 0.94], "Hf185": [1.01, -1.15, 2.38], "O107": [-1.62, -1.97, -1.49], "O195": [0.37, 2.97, 1.02], "Si93": [-1.57, 0.89, -3.25], "Si94": [0.95, -1.66, -3.48], "O201": [-1.28, 1.81, 3.47]}, "end, those over 0.1 Å from the start": {"H238": [0.04, 0.02, 0.42], "O199": [0.18, 0.5, 1.3], "Si102": [-0.47, -0.7, -1.79], "Hf163": [-1.48, 1.89, 1.44], "Hf146": [1.96, 1.74, 0.96], "Hf185": [1.04, -1.21, 2.49], "O107": [-1.61, -1.98, -1.51], "O195": [0.38, 2.96, 1.02], "Si93": [-1.57, 0.86, -3.28], "Si94": [0.93, -1.68, -3.52]}}, "other_routes_in_r²SCAN": ["Its end relaxed to the start's bonds, or most of the way.", "Its top lies 0.02 eV over the given one's."], "run_times": ["r²SCAN relaxation in our DFT code (237 atoms): 120 s on 16 vCPUs (AMD EPYC).", "r²SCAN single point with a search for lower states in our DFT code, 4 runs (237 atoms): 243 to 747 s each on 16 vCPUs (AMD EPYC, Intel Xeon).", "sketches of the reaction's routes from a model of springs: 5 s on 2 vCPUs (AMD EPYC).", "searches for saddles and their ends with a learned potential, and not DFT (237 atoms): 25 s on one shared H100.", "r²SCAN single point in our DFT code, 4 runs (237 atoms): 48 to 132 s each on 16 vCPUs (AMD EPYC, Intel Xeon).", "r²SCAN relaxation of a reaction's end in our DFT code, 8 runs (237 atoms): 176 to 487 s each on 16 vCPUs (AMD EPYC 9755, Intel Xeon, Intel Xeon 6975P-C, Intel Xeon Platinum 8488C).", "r²SCAN elastic band in our DFT code, 2 runs (237 atoms): 973 to 1,369 s each on 16 vCPUs (Intel Xeon).", "HSE06 relaxation in our DFT code (237 atoms): 712 s on 16 vCPUs (AMD EPYC).", "HSE06 single point with a search for lower states in our DFT code, 4 runs (237 atoms): 1,194 to 2,082 s each on 32 vCPUs (AMD EPYC).", "HSE06 relaxation of a reaction's end in our DFT code, 2 runs (237 atoms): 831 to 864 s each on 16 vCPUs (AMD EPYC).", "HSE06 elastic band in our DFT code (237 atoms): 115 s on one H100.", "HISS single point with a search for lower states in our DFT code, 4 runs (237 atoms): 1,244 to 3,039 s each on 32 vCPUs (AMD EPYC, Intel Xeon).", "RPBE single point with a search for lower states in our DFT code, 4 runs (237 atoms): 175 to 306 s each on 16 vCPUs (AMD EPYC, Intel Xeon).", "r²SCAN displacements of hydrogen in our DFT code, 3 runs (237 atoms): 209 to 510 s each on 16 vCPUs (AMD EPYC, Intel Xeon)."]}